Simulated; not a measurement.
{"formula": "CsAuI3", "space_group": "I4/mmm", "property": "an insulator's quasiparticle gap, as photoemission measures it", "method": {"name": "G₀W₀, starting from the crystal as relaxed in r²SCAN+rVV10", "program": "dft", "settings": {"start": "HSE06"}, "as_run": ["G₀W₀ from HSE06, by the DFT code, on the structure that r²SCAN+rVV10 relaxed in the DFT code, with the screening's full dependence on frequency and without spin–orbit coupling or phonons."], "by_quantity": ["band gap, least direct gap: G₀W₀ from HSE06"], "in_general": "One step of many-body perturbation theory corrects a starting functional's band edges for screened exchange and correlation. Excitons, phonons and spin–orbit coupling, which usually lower absorption edges, are left out. Started from r²SCAN it averaged 0.1 eV above 24 simple solids' measured gaps, and started from HSE06 0.3, scattering by 0.2. From r²SCAN, shallow filled d levels left gaps too narrow, by 1.4 eV in CuCl and 0.5 in ZnO, probably partly because our basis is incomplete. The DFT code calculates the quasiparticle levels. Our own scripts extrapolate them in plane waves and k-points, interpolate the corrections onto the crystal's denser bands, and for heavy atoms may estimate spin–orbit coupling from its effect in r²SCAN."}, "notes": ["G₀W₀ from HSE06, by the DFT code, on the structure that r²SCAN+rVV10 relaxed in the DFT code, with the screening's full dependence on frequency and without spin–orbit coupling or phonons."], "caution": "Some of these results are doubtful; see the notes after them.", "values": {"band_gap_by_G₀W₀_from_HSE06_in_eV": 0.9, "least_direct_gap_by_G₀W₀_from_HSE06_in_eV": 0.96, "excess_of_the_least_direct_gap_over_the_band_gap_by_G₀W₀_from_HSE06_in_eV": 0.06}, "structure": {"cell": {"a": 8.216, "c": 11.992}, "sites": [["Cs", "4d", 0, 0.5, 0.25], ["Au", "2a", 0, 0, 0], ["Au", "2b", 0, 0, 0.5], ["I", "4e", 0, 0, 0.2183], ["I", "8h", 0.2689, 0.2689, 0]], "relaxed_in": "r²SCAN+rVV10", "starting_structure": "a measured one from the Crystallography Open Database"}, "notes_on_the_results": {"notes": ["Band gap by G₀W₀: 0.90 eV, indirect, from a point near k = (0.4, 0, 0) to a point near k = (0.49, 0, 0.01). At their nearest, the two edges' k-points lie 0.07 Å⁻¹ apart. The least direct gap is 0.96 eV, at a point near k = (0.44, 0, 0.03). Other k-points, in another valley or along a flat band, lie so near an edge in energy that whether the gap is direct is too close to tell. Taken at face value, the conduction band is 0.02 eV higher at the zone-boundary point k = (0.5, 0, 0.5) than at a point near k = (0.49, 0, 0.01). Here k is in the reciprocal axes of the conventional cell.", "In HSE06, G₀W₀'s two edge states lie 0.74 eV apart. With bare exact exchange in place of HSE06's exchange and correlation they would lie 3.9 eV apart, so screening takes back 3.0 eV. The quasiparticles' weights Z are 0.74 at the top and 0.74 at the bottom.", "Convergence: 64 k-points, with the screening and the empty bands cut off at 100 eV, give an unconverged 1.01 eV. Extrapolating the mesh, from 27 and 64 points, changes that by −0.06 eV. Extrapolating the basis, by runs with harder PAW files and cutoffs of up to 260 eV on a coarser mesh, from r²SCAN, and by a remainder that is fitted to higher cutoffs in small cells, changes it by −0.04 eV. An edge lies between the mesh's points, where the correction is interpolated. The numerical error is about ±0.18 eV, mostly from carrying the basis's effect from the coarser mesh to the edge states."], "on_the_method": {"caveats": ["An edge lies between the mesh's points, where the correction is interpolated. The numerical error is about ±0.18 eV, mostly from carrying the basis's effect from the coarser mesh to the edge states."], "uncertainty_of_the_calculation": {"band gap": "0.18 eV"}}}, "run_times": {"this_calculation": ["G₀W₀@HSE06 quasiparticle energies with their ground state, 2 runs (10 atoms, 998 bands, 100 eV screening cutoff): 31 s (16 k-points) and 37 s (3×3×3 k-mesh) on 16 vCPUs (AMD EPYC).", "G₀W₀@HSE06 quasiparticle energies with their ground state (10 atoms, 4×4×4 k-mesh, 998 bands, 100 eV screening cutoff): 56 s on 60 vCPUs (AMD EPYC).", "G₀W₀@r²SCAN quasiparticle energies with their ground state, 3 runs (10 atoms, 1 k-point): from 16 s (998 bands, 100 eV screening cutoff) to 93 s (2,027 bands, 165 eV screening cutoff) on 4 vCPUs (Intel Xeon), summing to 2.7 min.", "G₀W₀@r²SCAN quasiparticle energies with their ground state (10 atoms, 1 k-point, 3,932 bands, 260 eV screening cutoff): 54 s on 16 vCPUs (AMD EPYC).", "r²SCAN+rVV10 single point with band energies, 2 runs (10 atoms, 75 k-points): 9 s (bands at 6 k-points) and 12 s (bands at 7 k-points) on 4 vCPUs (AMD EPYC).", "r²SCAN single point, 2 runs (10 atoms): 11 s (3×3×3 k-mesh) and 21 s (5×5×5 k-mesh) on 4 vCPUs.", "r²SCAN single point with band energies (10 atoms, 75 k-points, bands at 60 k-points): 8 s on 16 vCPUs (AMD EPYC).", "r²SCAN single point with band energies, 5 runs (10 atoms, 75 k-points): from 11 s (bands at 5 k-points) to 23 s (bands at 33 k-points) on 4 vCPUs (Intel Xeon), summing to 83 s.", "r²SCAN+SOC single point with band energies, 2 runs (10 atoms, 75 k-points): 16 s (bands at 9 k-points) and 40 s (with a search for the band edges over many further k-points) on 16 vCPUs (AMD EPYC).", "Together these used 2.1 vCPU-hours."]}}